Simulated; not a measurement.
{"formula": "BaMoO4", "space_group": "I4_1/a", "property": "how the gap and the moments change with volume and pressure", "method": {"name": "a calculation under pressure, starting from the crystal as relaxed in PBE+D3", "program": "our DFT code", "run_in": "PBE+D3", "as_run": ["Our DFT code calculated the response to pressure, in PBE+D3."], "in_general": "The crystal is held at 2% less and more volume, or 1% if its gap is narrow, with its shape and atoms relaxed, in the ground state's own method and magnetic order. The gap is that method's own, and not a hybrid's. No slope counts where the two sides differ widely, as when another band edge or spin state takes over. Our DFT code or VASP gives each cell's forces, stress, moments and levels. Our DFT code relaxes the atoms, and our own scripts do so for VASP, whose stress they correct for its cutoff. They also choose the cells and take differences."}, "structure": {"origin_choice": 2, "cell": {"a": 5.614, "c": 12.783}, "sites": [["Ba", "4a", 0, 0.25, 0.125], ["Mo", "4b", 0, 0.25, 0.625], ["O", "16f", 0.121, 0.0161, 0.7026]], "relaxed_in": "PBE+D3", "starting_structure": "a measured one from the Crystallography Open Database"}, "values": {"gap's_slope_with_the_logarithm_of_the_volume_in_eV": -0.1, "gap's_slope_with_pressure_in_meV_per_GPa": 1.7, "least_direct_gap's_slope_with_the_logarithm_of_the_volume_in_eV": -0.1, "growth_of_the_moments_for_1%_more_volume_in_%": null, "bulk_modulus_under_hydrostatic_pressure_in_GPa": 60}, "notes_on_the_results": {"notes": ["Our DFT code calculated the response to pressure, in PBE+D3.", "Under pressure: with 2% less and more volume (steps of 0.02 in ln V), and the shape and atoms relaxed, the pressure changes by +1.26 and −1.14 GPa, which is a bulk modulus of 60.1 GPa. Each 1% of volume changes a by 0.29% and c by 0.42%.", "The PBE+D3 gap changes by +2 meV when squeezed and by −2 meV when stretched, so dE/d ln V is −0.10 eV and dE/dP is 1.7 meV per GPa.", "The gap stays direct, so the least direct gap has the same slope."]}, "run_times": {"this_calculation": ["Our DFT code, PBE+D3 relaxation in a fixed cell, 5 runs (12 atoms, 200 k-points): from 4 s (3 steps) to 7 s (4 steps) on 16 vCPUs (Intel Xeon), summing to 28 s.", "Our DFT code, PBE+D3 single point with band energies, 3 runs (12 atoms, 4×4×4 k-mesh): from 3 s (bands at 24 k-points) to 5 s (bands at 44 k-points) on 4 vCPUs (Intel Xeon), summing to 13 s.", "Together these used 8.3 vCPU-minutes."]}}